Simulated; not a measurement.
{"formula": "Na3HfV2S6", "space_group": "C2/m", "property": "altermagnetism and spin splitting", "method": {"name": "r²SCAN", "program": "dft", "known_error": "Its classing of a given order agreed with a second analysis for all 137 antiferromagnets in our tests, so it is as sure as the calculated order and structure."}, "notes": ["These values belong to the calculated collinear order, which may well not be the real one, and another order would have others.", "The values leave out spin–orbit coupling.", "The remaining notes are on the crystal's structure and ground state.", "r²SCAN can choose the wrong magnetic order, or give one to a crystal that really has none."], "caution": "The crystal's structure or ground state is in some doubt; see the notes after the results.", "values": {"is_altermagnet": false, "largest_spin_moment_within_a_sphere_μB": 2.03}, "structure": {"cell": {"a": 6.354, "b": 10.772, "c": 6.92, "beta": 107.6}, "sites": [["Na", "2a", 0, 0, 0], ["Na", "4g", 0, 0.3307, 0], ["Hf", "2d", 0, 0.5, 0.5], ["V", "4h", 0, 0.1575, 0.5], ["S", "4i", 0.2371, 0, 0.7185], ["S", "8j", 0.2363, 0.3299, 0.7101]], "relaxed_in": "r²SCAN", "starting_structure": "a calculated one from the Alexandria database"}, "ground_state": {"method": "r²SCAN", "program": "dft", "energy_above_hull_meV_per_atom": 0, "magnetic_order": "antiferromagnetic"}, "notes_on_the_results": {"notes": ["In the calculated order, spins are parallel out to 3.39 Å, and opposed in half of the V–V pairs at 3.75 Å. The real crystal's pattern can be another.", "It isn't an altermagnet, since a translation takes one spin's atoms to the other's, which makes the two spins' bands the same at every k-point. None of the orders that were searched is one.", "The remaining notes are on the crystal's structure and ground state.", "In its magnetic order, a distortion strains the crystal by up to 0.2% and shifts atoms by up to 0.01 Å, which is averaged out in the structure that is given.", "Without a U, the gap in r²SCAN of a compound with moments on an open d shell can be several times too narrow."]}}